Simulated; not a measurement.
{"material": "amorphous Si₃₈Se₆₂", "nominal_atomic_percent": {"Se": 62.0, "Si": 38.0}, "how_its_cells_were_made": "A learned potential (a NEP) cooled 6 melts of about 100 atoms (starting temperature 1200 K) at 0.7 K/ps, under 0.3 GPa, and another, PET-MAD, annealed them. VASP, in r²SCAN+rVV10 without spin, then relaxed each glass's atoms and volume at 0 K. The melts were cooled under a load, which was chosen to bring six trial glasses near their measured densities. So fast a quench leaves more disorder than a real glass has, and the composition may really crystallise or unmix.", "cell": "Number 5 of 6. One cell's values scatter about the glass's.", "atoms_in_the_cell": {"Se": 62, "Si": 38}, "structure": {"method": "A learned potential's quench, last relaxed in r²SCAN+rVV10 by our DFT code.", "cubic_cell_side_angstrom": 14.467, "positions_angstrom": {"Se": [[13.9, 2.5, 1.15], [9.53, 8.24, 4.73], [11.57, 13.18, 2.03], [9.07, 0.5, 7.75], [6.21, 12.39, 0.17], [2.08, 0.54, 13.31], [2.92, 6.67, 8.43], [2.96, 10.08, 0.68], [8.51, 6.02, 1.92], [13.34, 1.49, 5.09], [9.36, 8.81, 0.09], [3.93, 3.27, 14.4], [6.44, 12.59, 5.7], [6.05, 7.01, 10.22], [4.15, 4.48, 4.46], [2.12, 1.56, 3.07], [11.37, 2.61, 12.98], [11.09, 7.03, 7.75], [11.36, 5.07, 4.66], [5.48, 1.46, 7.39], [7.32, 2.42, 12.64], [3.9, 2.53, 10.7], [0.76, 5.01, 3.82], [10.28, 2.77, 2.24], [9.3, 0.16, 4.25], [9.28, 13.82, 13.32], [11.85, 5.73, 0.83], [9.78, 12.15, 9.95], [3.16, 9.54, 10.89], [7.87, 3.21, 5.18], [0.09, 14.25, 8.27], [10.16, 11.69, 6.2], [3.58, 6.47, 1.38], [6.63, 1.51, 1.99], [8.98, 5.65, 12.55], [6.51, 10.53, 11.47], [2.03, 2.64, 6.69], [6.26, 14.05, 10.82], [11.29, 8.17, 11.39], [0.61, 3.73, 12.24], [3.4, 6.12, 12.18], [3.39, 12.86, 9.25], [8.69, 9.01, 9.13], [5.73, 9.56, 2.7], [12.49, 5.3, 10.81], [12.76, 9.55, 1.48], [2.11, 13.64, 5.54], [14.43, 5.06, 7.86], [0.27, 12.63, 0.63], [14.21, 8.47, 9.35], [1.68, 10.53, 7.35], [2.64, 8.2, 4.23], [8.74, 11.19, 2.99], [11.76, 0.35, 10.51], [13.34, 8.36, 4.96], [5.28, 9.82, 7.83], [13.86, 10.91, 11.86], [11.37, 3.24, 7.98], [0.14, 7.42, 13.05], [7.77, 4.01, 8.8], [14.08, 11.79, 4.32], [3.97, 13.09, 2.69]], "Si": [[4.22, 1.01, 14.01], [8.52, 12.59, 4.84], [9.74, 3.28, 9.62], [3.84, 7.4, 10.37], [8.14, 0.52, 11.68], [7.25, 1.17, 4.24], [1.19, 5.89, 11.69], [10.27, 9.75, 12.62], [1.77, 12.8, 7.63], [11.4, 7.24, 5.47], [10.33, 10.37, 4.37], [5.39, 0.24, 5.35], [11.81, 3.27, 0.64], [9.62, 1.01, 9.91], [2.77, 6.05, 3.48], [10.42, 5.01, 2.62], [3.71, 8.58, 2.22], [9.71, 6.57, 0.03], [4.74, 11.27, 1.53], [13.79, 13.33, 2.59], [2.18, 3.36, 4.54], [8.73, 10.4, 10.95], [5.32, 14.25, 1.25], [6.5, 9.15, 9.65], [12.58, 10.15, 3.69], [2.61, 2.68, 12.6], [7.57, 2.24, 7.28], [10.59, 4.31, 11.6], [12.64, 11.7, 0.63], [13.51, 8.68, 11.5], [3.41, 10.61, 8.86], [10.78, 13.15, 11.74], [0.73, 0.8, 6.32], [5.39, 1.34, 11.99], [11.9, 11.46, 12.91], [12.27, 5.23, 8.53], [0.86, 6.5, 9.39], [14.33, 1.14, 3.05]]}}, "density": {"method": "The volume that VASP's r²SCAN+rVV10 gave after the learned potential's quench.", "known_error": "It was about 4% under the measured density in 32 chalcogenide glasses and films.", "g_per_cm3": 3.27}, "thermal_conductivity": {"method": "Calculated by the harmonic theory of Allen and Feldman, in r²SCAN+rVV10 without spin, by our plane-wave PAW DFT code. That relaxed the cell's atoms again at its volume, to 0.003 eV/Å, and found its force constants by perturbation theory, at 300 eV and Γ. They were interpolated to 4×4×4 wavevectors. The long-ranged forces of the Born charges are left out in this cell, where the filled and empty levels at that k-point, which may be a defect's, lie within 0.5 eV, and the levels there are smeared by 0.05 eV. A mode's diffusivity sums its couplings to the others by the heat flux, and we gave that sum's delta function a Gaussian's standard deviation of 0.53 meV, which is four spacings of the lower half of the modes. The modes have Bose–Einstein statistics, and the structure is frozen at every temperature. Anharmonicity, the long free paths of sound waves, any electrons' heat and a film's interfaces are left out.", "known_error": "It usually reads low, and it failed its check on changes. For about 35 chalcogenide glasses and films at room temperature, it gave a median of about 0.75 of the measured value, and 0.6 to 1.15 for eight in ten. Most bulk selenides read about 0.7, as did Ge₂Sb₂Te₅, the best-measured film, while one laboratory's films and two Te-rich glasses mostly read high. It followed the changes among bulk Ge–Ga–Se glasses, but among like tellurides it did worse than assuming none. Other temperatures are unchecked, and many such glasses soften or crystallise below 600 K.", "at_300_k_w_per_m_k": 0.189, "along_x_y_and_z_at_300_k_w_per_m_k": [0.156, 0.252, 0.16], "by_temperature_w_per_m_k": {"100 K": 0.152, "150 K": 0.169, "200 K": 0.179, "250 K": 0.185, "300 K": 0.189, "400 K": 0.194, "500 K": 0.197, "600 K": 0.198}}, "run_times": ["r²SCAN+rVV10 relaxation, perturbation theory and Allen–Feldman sums in our DFT code (100 atoms): 685 s on 16 vCPUs (AMD EPYC)."]}